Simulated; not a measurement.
{"formula": "ScTaCo2Sb2", "space_group": "Pmn2_1", "property": "band gap", "method": {"name": "HSE06, without phonons or spin–orbit coupling, but for the values that name the coupling", "program": "dft", "known_error": "In our tests on eight compounds of Cr, Fe, Co or Ni without moments, HSE06's gap was always wider than the measured one, by 0.5 to 2.3 eV, about as much as it lay above plain r²SCAN's."}, "notes": ["The change that spin–orbit coupling makes to the gap is from HSE06 made self-consistent with it.", "Coordinates of k are in the reciprocal axes of the conventional cell.", "The remaining notes are on the crystal's structure and ground state.", "r²SCAN puts the magnetic metals Cr, Fe and Co too low in energy beside many of their compounds, so one that has been made can seem unstable, most of all where that element is among its competing phases."], "caution": "The crystal's structure or ground state is in some doubt; see the notes after the results.", "structure": {"cell": {"a": 4.22, "b": 8.455, "c": 5.975}, "sites": [["Sc", "2a", 0, 0.1231, 0], ["Ta", "2a", 0, 0.6246, 0.0157], ["Co", "2a", 0, 0.3862, 0.2725], ["Co", "2a", 0, 0.8601, 0.2434], ["Sb", "2a", 0, 0.1241, 0.4999], ["Sb", "2a", 0, 0.6277, 0.5176]], "relaxed_in": "r²SCAN", "starting_structure": "a calculated one from the Open Quantum Materials Database"}, "values": {"band_gap_eV": 1.24, "gap_type": "indirect", "valence_top_at": "Γ", "conduction_bottom_at": "zone-boundary point k = (0.5, 0, 0)", "least_direct_gap_eV": 1.28, "least_direct_gap_at": "Γ", "band_gap_with_spin_orbit_eV": 1.21, "least_direct_gap_with_spin_orbit_eV": 1.28}, "ground_state": {"method": "r²SCAN", "program": "dft", "energy_above_hull_meV_per_atom": 10, "band_gap_eV": 0.98, "band_gap_with_spin_orbit_eV": 0.95, "magnetic_order": "none"}, "notes_on_the_results": {"notes": ["The remaining notes are on the crystal's structure and ground state.", "The crystal lies 10 meV per atom above another structure of this formula, one from our own calculations in space group I-42d."]}, "run_times": {"this_property": ["HSE06 single point with band energies, 2 runs (12 atoms): 18 s (16 k-points, bands at 1 k-point) and 56 s (108 k-points, bands at 6 k-points) on 16 vCPUs (AMD EPYC).", "HSE06+SOC single point with band energies (12 atoms, 16 k-points, bands at 1 k-point): 2.5 min on 16 vCPUs (AMD EPYC).", "Together these used 60 vCPU-minutes."]}}